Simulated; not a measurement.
{"formula": "TiFeGe", "space_group": "Pnma", "property": "magnetocrystalline anisotropy and orbital moments", "method": {"name": "r²SCAN with spin–orbit coupling, in the projected form, by second variation, summed by tetrahedra, without the spins' canting", "program": "dft", "known_error": "On 20 ferromagnetic metals in our tests, given their measured structures and orders, it had the measured easy direction for 16 and the anisotropy constant within a factor of two for 10, but another order can reverse its sign. r²SCAN has no unique form for spins that can tilt. On 60 random magnets with small cells, in the DFT code but with smearing, older PAW data and coarser k-meshes, the spin–orbit part in its multicollinear form, which we trust less, differed from the projected form's by a median of 21%, and had the other sign for 6."}, "notes": ["These values belong to the calculated collinear order, which may well not be the real one, and another order would have others.", "The anisotropy field is 2K/M, the magnetic hardness is √(K/μ₀M²), and the bound on the energy product is for a coercivity as large as that field.", "The anisotropy is for 0 K, and includes the dipolar energy. We haven't tested the orbital moments against measurements.", "The remaining notes are on the crystal's structure and ground state.", "r²SCAN can give a metal moments that are too large, or that the real one lacks, and can choose the wrong order."], "caution": "The crystal's structure or ground state is in some doubt; see the notes after the results.", "structure": {"cell": {"a": 6.41, "b": 3.537, "c": 7.566}, "sites": [["Ti", "4c", -0.0481, 0.25, 0.1758], ["Fe", "4c", 0.3734, 0.25, 0.9419], ["Ge", "4c", 0.2549, 0.25, 0.6333]], "relaxed_in": "r²SCAN", "starting_structure": "a calculated one from the Alexandria database"}, "values": {"anisotropy_constant_MJ_per_m3": 0.29, "anisotropy_energy_meV_per_magnetic_atom": 0.079, "easy_axis": "b", "hard_axis": "c", "direction_is_clear_of_the_k_point_error": true, "anisotropy_field_T": 1.3, "magnetic_hardness_parameter": 1.1, "bound_on_the_energy_product_kJ_per_m3": 60, "spin_magnetisation_T": 0.55, "orbital_moments_μB": {"spins along b": {"Ti": -0.025, "Fe": 0.064}, "spins along a": {"Ti": -0.021, "Fe": 0.062}}}, "ground_state": {"method": "r²SCAN", "program": "dft", "energy_above_hull_meV_per_atom": 0, "magnetic_order": "ferromagnetic"}, "notes_on_the_results": {"notes": ["Spin–orbit coupling is added to the collinear state by second variation. In r²SCAN the spin moments within atomic spheres are Ti −0.27, Fe 2.49 μB.", "The easiest direction is b. Spins along a cost 0.079 meV per magnetic atom more, and along c, the hardest, 0.229. The barrier between the first two is K = 0.293 MJ/m³, to within about 0.011 from the k-points and how they are summed.", "In meV per magnetic atom, the energy along a less that along b is made of +0.060 from spin–orbit coupling in second variation with smearing, +0.002 from removing the smearing and +0.016 from the dipolar fields between the atoms (without a sample's shape). Half the change in each element's spin–orbit energy is Ti +0.010, Fe +0.045, Ge +0.005. That splits what two elements cause together equally between them, and would add up to the first part if second order were exact.", "Orbital moments are means over a site's atoms, projected on orthogonalised (Löwdin) atomic orbitals, in second variation, and positive where parallel to the atom's spin.", "The dipolar part is summed over the spin density of the run without spin–orbit coupling. It leaves out each atom's field on itself, taking an atom to be all the points that lie nearest to it. With touching spheres as the atoms, it would be +0.017 meV per magnetic atom, in place of +0.016.", "In its projected form, r²SCAN sees the spin density only along the direction that is being tested, so a tilt of the spins away from that direction has no exchange field. Symmetry lets the spins cant when they lie along some of these directions. The projected form leaves out the energy of that canting, which can exceed the whole anisotropy, and reverse its sign.", "The finest k-mesh has 1,728 points. The directions' energies are summed on it by tetrahedra, which have no smearing but converge more slowly with the k-mesh. The density, the spin and orbital moments and the elements' shares have a Gaussian smearing of 0.1 eV. The PAW data and the cutoff, of 561 eV, are the defaults of the DFT code.", "The remaining notes are on the crystal's structure and ground state.", "The crystal's relaxation moved far from the starting structure."]}, "run_times": {"this_property": ["r²SCAN single point (12 atoms, 216 k-points, spin-polarised): 50 s on 8 vCPUs (Intel Xeon).", "NumPy and SciPy, dipolar sum over the spin density: 11 s on 8 vCPUs (Intel Xeon).", "r²SCAN single point with force-theorem magnetic anisotropy, continued from the converged state (12 atoms, 216 k-points, 1,728-point k-mesh for the non-self-consistent bands, spin-polarised): 8.0 min on 8 vCPUs (Intel Xeon).", "Together these used 72 vCPU-minutes."]}}